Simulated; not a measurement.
{"compound": "Hf(hmds)2(NMe2)Cl", "formula": "C14H42ClHfN3Si4", "g_per_mol": 578.8, "ligands_with_charges_guessed_from_their_bond_lengths": {"hmds": "C[Si](C)(C)[N-][Si](C)(C)C, bound by 1 N in the start", "NMe2": "C[N-]C, bound by 1 N in the start", "Cl": "[Cl-], bound by 1 Cl in the start"}, "crystal": "This packing is hypothetical. The start is the measured structure of Zr(hmds)2(NMe2)Cl (at 173 K, Xianghua Yu et al., 2004, doi:10.1021/ic049023v; COD 4311880), with its Zr replaced by Hf. A real crystal of the compound, if there is one, may pack or join in another way, which would probably make it less volatile. As it's used here, it's in P2_1/c and is made of molecules, with 8 C14H42ClHfN3Si4 in a primitive cell.", "method": "Plane-wave PAW DFT in VASP 6.6.1, at 520 eV, without spin–orbit coupling. rev-vdW-DF2 relaxed the crystal, with its cell and in its starting symmetry unless a mode at Γ proved clearly unstable, and the free molecule. r²SCAN-D4, r²SCAN+rVV10 and, in all but the dearest crystals, PBE0-D4 are single points on those structures. The compound is taken to stay this crystal and to evaporate whole: melting, other crystal forms, the loss of a ligand and decomposition weren't calculated, so a value doesn't show that it can be sublimed. Each molecule is in a cube that keeps it over 9 Å from its images, with a dipole correction. The crystal's k-mesh is 2×1×1 for its energies, in a primitive cell of 10.1×17.9×29.0 Å, and repeats over at least 10.5 Å for its relaxation. PBE0's exact exchange is cut off at 7 Å in both phases. No larger or smaller molecule was tried in the vapour. Its vibrations weren't calculated, so it has no vapour pressure, and the crystal's stability is untested.", "known_errors": ["In a check against measurements, rev-vdW-DF2 met our marks for enthalpies and temperatures, but missed our mark for changes between like compounds. They're mostly halides, carbonyls, cyclopentadienyls and β-diketonates, with no amide or alkoxide. Some vibrations, single points and gases' shapes were redone after its first scores.", "On 69 measured crystals the enthalpy's mean error was 13% in rev-vdW-DF2, 13% in r²SCAN-D4, 19% in r²SCAN+rVV10 and 11% in PBE0-D4, with biases of +8%, +3%, +17% and +3%. Part of that is the measurements', as two of one compound differ by 13% on average, in the 39 that have several. In rev-vdW-DF2 the change between 92 like pairs was off by 14 kJ/mol (81% of its mean size), with the right sign in 40 of the 53 changes of 10 kJ/mol or more.", "On 29, the kelvins at which a measured pressure is reached were off by 8%, 12%, 8% and 12%, in that order of methods, and the pressures by a mean 1.0, 1.6, 1.0 and 1.7 powers of ten. For the 16 metal-organics, hypothetical packings included, log10 of the calculated pressure over the measured one averaged +1.2, +1.9, +0.1 and +2.4, and 9 M(acac)3's entropies of sublimation were 12 to 20% too high, which r²SCAN+rVV10's high enthalpies offset.", "Hypothetical packings were off by 24% in 25 enthalpies and 15% in 6 temperatures, in rev-vdW-DF2. The worst temperature, ZrBr4's, was off by -44%.", "A second DFT program, our DFT code, repeated 44 early crystals' static energies on the same structures. It differed by a mean 1.5% in r²SCAN+rVV10, but was always lower in rev-vdW-DF2: by 4 to 7% for compounds with carbon, and by up to 18% for halides.", "In small crystals, 680 eV (six tested) or finer grids (five) moved the static energies by 0.6% at most. Another 3 Å on the least vacuum and the mesh's least repeat (eleven) moved them by up to 0.3%, or 2% in SbI3. A larger cell for the vibrations moved six crystals' entropies by up to 1.6%, and their lowest optical modes by up to 7%, but in 39 whose first cell had forces of over 0.04 eV/Å it moved the entropy by up to 6%, and in 17 of those a low mode by 10 to 58%. ", "For a random 30 early molecules of over 35 atoms, a longer search of the gas's shapes, from another seed, gained at most 0.6 kJ/mol (0.3% of the static energy). "], "spin": {"net_unpaired_electrons": "0", "about": "No other spin of the crystal's own molecule was calculated."}, "sublimation": [{"change": "Hf(hmds)2(NMe2)Cl, crystal → Hf(hmds)2(NMe2)Cl, gas", "static_energy_kJ_per_mol": {"rev-vdW-DF2": 132.8, "r²SCAN-D4": 113.8, "r²SCAN+rVV10": 131.8, "PBE0-D4": 111.0, "range": "21.8 kJ/mol, 18% of their mean size"}, "enthalpy_at_298_K_kJ_per_mol_guessed_as_2RT_less": {"rev-vdW-DF2": 127.8, "r²SCAN-D4": 108.9, "r²SCAN+rVV10": 126.9, "PBE0-D4": 106.0, "range": "21.8 kJ/mol, 19% of their mean size"}}], "parts_of_the_first_static_energy_kJ_per_mol": {"parting_the_rigid_molecules_in_rev-vdW-DF2": 138.0, "their_relaxing_in_the_gas_in_rev-vdW-DF2": -5.2, "the_D4_term_of_r²SCAN-D4": 83.6, "the_D4_term_of_PBE0-D4": 131.0}, "in_rev-vdW-DF2": {"mean_bonds_Å": {"relaxed_crystal": {"Hf–Cl": 2.404, "Hf–N": 2.04}, "gas": {"Hf–Cl": 2.392, "Hf–N": 2.041}}, "crystal": {"density_g_per_cm3": 1.513, "short_contacts_between_molecules_Å": {"H···H": 2.14, "Cl···H": 2.81, "C···C": 3.4}, "space_group": "P2_1/c", "hall_symbol": "-P 2ybc", "cell_Å_and_degrees": [10.145, 28.991, 17.948, 90.0, 105.728, 90.0], "fractional_sites": "Hf 0.0690 0.5007 0.2176; Hf 0.4277 0.7466 0.2751; Cl 0.2483 0.5374 0.1745; Cl 0.2483 0.7077 0.3141; Si 0.2449 0.4579 0.3930; Si 0.7474 0.5011 0.2399; Si 0.1571 0.5590 0.3687; Si 0.7916 0.5279 0.0853; Si 0.2454 0.7913 0.1047; Si 0.7493 0.7472 0.2530; Si 0.3432 0.6909 0.1200; Si 0.7036 0.7175 0.4061; N 0.0787 0.4352 0.1812; N 0.1477 0.5016 0.3352; N 0.8611 0.5116 0.1828; N 0.4183 0.8113 0.3149; N 0.3488 0.7472 0.1577; N 0.6356 0.7355 0.3096; C 0.2068 0.4134 0.1784; C 0.9657 0.4025 0.1590; C 0.4150 0.4518 0.3703; C 0.1523 0.4010 0.3781; C 0.2812 0.4704 0.4998; C 0.6998 0.5560 0.2824; C 0.8231 0.4606 0.3223; C 0.5843 0.4727 0.1821; C 0.3386 0.5806 0.3998; C 0.0597 0.5975 0.2869; C 0.0748 0.5670 0.4500; C 0.9318 0.5509 0.0448; C 0.6631 0.5762 0.0745; C 0.7109 0.4780 0.0223; C 0.2916 0.8328 0.3209; C 0.5317 0.8439 0.3366; C 0.3365 0.8485 0.1194; C 0.0798 0.7950 0.1331; C 0.1988 0.7806 0.9975; C 0.6739 0.7896 0.1734; C 0.7956 0.6936 0.2062; C 0.9131 0.7740 0.3128; C 0.1639 0.6672 0.0874; C 0.4270 0.6873 0.0385; C 0.4405 0.6507 0.1991; C 0.5619 0.6953 0.4461; C 0.7857 0.7659 0.4729; C 0.8266 0.6682 0.4122; H 0.2373 0.3857 0.2224; H 0.2904 0.4387 0.1878; H 0.1959 0.3972 0.1209; H 0.9568 0.3883 0.1003; H 0.8684 0.4191 0.1587; H 0.9817 0.3727 0.1994; H 0.4043 0.4368 0.3125; H 0.4841 0.4289 0.4127; H 0.4654 0.4856 0.3719; H 0.0618 0.4023 0.4010; H 0.2216 0.3740 0.4101; H 0.1180 0.3905 0.3170; H 0.3432 0.5015 0.5186; H 0.3383 0.4409 0.5320; H 0.1858 0.4738 0.5174; H 0.7861 0.5692 0.3289; H 0.6139 0.5495 0.3078; H 0.6678 0.5833 0.2387; H 0.8528 0.4271 0.3025; H 0.7439 0.4537 0.3527; H 0.9136 0.4751 0.3641; H 0.5232 0.4942 0.1346; H 0.5206 0.4662 0.2221; H 0.6041 0.4393 0.1579; H 0.4041 0.5598 0.4469; H 0.3395 0.6164 0.4208; H 0.3847 0.5804 0.3507; H 0.1025 0.5992 0.2365; H 0.0705 0.6328 0.3109; H 0.9495 0.5900 0.2665; H 0.9697 0.5531 0.4345; H 0.0680 0.6042 0.4618; H 0.1325 0.5503 0.5040; H 0.9732 0.5841 0.0710; H 0.0185 0.5273 0.0491; H 0.8856 0.5569 0.9823; H 0.5721 0.5669 0.0937; H 0.6272 0.5859 0.0128; H 0.7104 0.6069 0.1071; H 0.7855 0.4500 0.0244; H 0.6219 0.4635 0.0380; H 0.6766 0.4896 0.9616; H 0.3064 0.8487 0.3788; H 0.2088 0.8073 0.3131; H 0.2578 0.8606 0.2774; H 0.5146 0.8741 0.2971; H 0.6283 0.8273 0.3352; H 0.5430 0.8574 0.3959; H 0.3743 0.8584 0.1807; H 0.2661 0.8758 0.0892; H 0.4247 0.8477 0.0946; H 0.0339 0.7604 0.1316; H 0.0060 0.8173 0.0924; H 0.0934 0.8092 0.1915; H 0.1404 0.7487 0.9791; H 0.2893 0.7799 0.9750; H 0.1345 0.8096 0.9684; H 0.5829 0.7759 0.1308; H 0.7530 0.7972 0.1432; H 0.6450 0.8226 0.1952; H 0.8258 0.6649 0.2476; H 0.8830 0.7009 0.1824; H 0.7100 0.6817 0.1580; H 0.8942 0.8063 0.3408; H 0.9761 0.7825 0.2733; H 0.9747 0.7510 0.3577; H 0.1159 0.6675 0.1358; H 0.1681 0.6310 0.0691; H 0.0967 0.6864 0.0388; H 0.3661 0.7046 0.9858; H 0.4388 0.6507 0.0242; H 0.5299 0.7030 0.0544; H 0.4326 0.6161 0.1723; H 0.3947 0.6470 0.2480; H 0.5501 0.6586 0.2219; H 0.6102 0.6837 0.5059; H 0.5067 0.6656 0.4140; H 0.4864 0.7218 0.4500; H 0.8773 0.7804 0.4599; H 0.8167 0.7530 0.5330; H 0.7121 0.7943 0.4706; H 0.7733 0.6386 0.3785; H 0.8665 0.6568 0.4728; H 0.9148 0.6769 0.3901"}, "gas": {"Hf(hmds)2(NMe2)Cl": {"search": "The learned potential OrbMol-v2 relaxed 40 shaken starts, with any groups turned, and no other isomer tried. DFT relaxed the shape that it has in the crystal's start, and the potential's lowest. They ended within 0.3 kJ/mol.", "ligand_atoms_at_bonding_distance": "Hf has 1 Cl and 3 N", "dipole_D": 1.95, "structure_Å": "Hf -0.308 0.348 -0.472; Cl 0.082 2.278 -1.831; Si 1.507 -2.169 -1.854; Si -0.413 -0.760 2.745; Si 2.817 0.013 -0.166; Si -2.111 1.617 1.911; N -1.847 -0.563 -1.400; N 1.366 -0.795 -0.758; N -0.935 0.369 1.493; C -2.036 -0.467 -2.844; C -2.913 -1.339 -0.780; C 0.076 -3.374 -1.671; C 3.063 -3.188 -1.533; C 1.577 -1.558 -3.634; C 1.029 -0.067 3.740; C 0.079 -2.417 2.002; C -1.783 -1.164 3.979; C 3.969 0.506 -1.570; C 2.330 1.628 0.705; C 3.767 -1.037 1.078; C -2.313 2.847 0.497; C -1.550 2.599 3.418; C -3.841 0.930 2.208; H -2.006 -1.466 -3.326; H -1.260 0.161 -3.304; H -3.019 -0.013 -3.081; H -3.903 -0.876 -0.970; H -2.764 -1.405 0.307; H -2.951 -2.369 -1.188; H 0.027 -3.791 -0.653; H 0.226 -4.214 -2.369; H -0.895 -2.914 -1.898; H 4.000 -2.628 -1.665; H 3.078 -4.025 -2.252; H 3.064 -3.624 -0.521; H 0.680 -0.981 -3.906; H 1.652 -2.407 -4.334; H 2.450 -0.907 -3.799; H 0.758 0.879 4.234; H 1.920 0.122 3.124; H 1.316 -0.784 4.528; H -0.766 -2.873 1.459; H 0.358 -3.106 2.817; H 0.926 -2.342 1.307; H -2.153 -0.293 4.541; H -1.371 -1.877 4.714; H -2.644 -1.651 3.495; H 4.381 -0.360 -2.111; H 4.819 1.084 -1.172; H 3.438 1.142 -2.295; H 2.234 2.460 -0.007; H 3.146 1.878 1.405; H 1.414 1.594 1.322; H 3.116 -1.430 1.873; H 4.545 -0.420 1.558; H 4.269 -1.892 0.603; H -1.421 3.459 0.302; H -2.625 2.389 -0.457; H -3.126 3.530 0.798; H -1.491 1.988 4.331; H -2.259 3.420 3.614; H -0.558 3.047 3.246; H -4.214 0.407 1.313; H -3.908 0.239 3.058; H -4.527 1.771 2.406"}}}, "run_times": ["r²SCAN single point on a molecule, to choose its spin, in VASP (65 atoms): 70 s on 16 vCPUs (AMD EPYC).", "rev-vdW-DF2 relaxation of a crystal and its cell in VASP, 3 runs (520 atoms): 2,983 to 11,568 s each on 32 vCPUs (AMD EPYC).", "single points on a crystal, up to r²SCAN+rVV10, in VASP (520 atoms): 5,248 s on 32 vCPUs (Intel Xeon).", "single points on a crystal, up to PBE0, in VASP (520 atoms): 22,520 s on 32 vCPUs (AMD EPYC).", "rev-vdW-DF2 single point on a molecule in its crystal's shape, in VASP, 2 runs (65 atoms): 209 to 340 s each on 16 vCPUs (AMD EPYC, Intel Xeon).", "a search of a molecule's shapes, with the learned potential OrbMol-v2 (65 atoms): 323 s on 8 vCPUs (AMD EPYC).", "rev-vdW-DF2 relaxation of a molecule in VASP, 2 runs (65 atoms): 2,129 to 2,158 s each on 16 vCPUs (AMD EPYC).", "single points on a molecule, up to r²SCAN+rVV10, in VASP (65 atoms): 729 s on 16 vCPUs (AMD EPYC).", "single points on a molecule, up to PBE0, in VASP (65 atoms): 1,345 s on 16 vCPUs (AMD EPYC)."]}